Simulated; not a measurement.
{"formula": "CrWO4", "space_group": "P2_1/c", "property": "effective masses", "method": {"name": "r²SCAN+U without spin–orbit coupling or phonons, as the bare bands' conductivity masses, averaged over each edge's carriers at 300 K", "program": "The DFT code and BoltzTraP2 26.3.1", "known_error": "We have no test on magnets, whose masses depend strongly on the functional and the U."}, "notes": ["A carrier's mass is the harmonic mean over directions.", "The distance to the next band is the least at one k-point, among the states within 0.1 eV of the edge.", "A density-of-states mass is that of one band with both spins which would hold as many carriers.", "Spin–orbit coupling on its heavy atoms can change the masses markedly.", "The moments are held in their order, which a real crystal may have lost at 300 K. Another order, even of nearly the same energy, can halve or double a heavy mass.", "These masses can depend strongly on the U, and with the same U two codes differed by a quarter in one of our tests. Real carriers in such a crystal may hop as small polarons, which are left out.", "Coordinates of k are in the reciprocal axes of the conventional cell.", "The remaining notes are on the crystal's structure and ground state.", "The gap in r²SCAN+U may be too narrow, but a U on Mo or W can also open a gap in a crystal that is really a metal.", "The magnetic orders were compared without spin–orbit coupling, which is strong on W, and can change which is lowest.", "r²SCAN+U can choose the wrong magnetic order, or give one to a crystal that really has none."], "caution": "Some of these results are doubtful; see the notes after them.", "values": {"electron_mass_mₑ": 0.73, "electron_masses_by_direction_mₑ": {"at 2° from c": 0.41, "along b": 0.83, "at 2° from the normal to the bc plane": 2.1}, "electron_density_of_states_mass_mₑ": 0.54, "effective_density_of_conduction_states_at_300_K_per_cm3": 1e+19, "conduction_bottom_at": "Γ", "distance_to_the_next_conduction_band_of_its_spin_eV": 1.26, "distance_to_the_conduction_bottom_of_the_other_spin_eV": 0.91, "hole_mass_mₑ": 1.6, "hole_masses_by_direction_mₑ": {"at 10° from [101]": 0.78, "at 9° from [10−1]": 3.0, "along b": 4.4}, "hole_density_of_states_mass_mₑ": 4.1, "effective_density_of_valence_states_at_300_K_per_cm3": 2.1e+20, "valence_top_at": "near k = (0.14, 0.23, 0.41)", "distance_to_the_next_valence_band_of_its_spin_eV": 0.0, "distance_to_the_valence_top_of_the_other_spin_eV": 1.57}, "structure": {"cell": {"a": 5.51, "b": 4.559, "c": 5.533, "beta": 112.28}, "sites": [["Cr", "2a", 0, 0, 0], ["W", "2d", 0.5, 0, 0.5], ["O", "4e", 0.1564, 0.1909, 0.3491], ["O", "4e", 0.3494, 0.6994, 0.6507]], "relaxed_in": "r²SCAN+U (U = 1 eV on Cr and 3 eV on W)", "starting_structure": "a calculated one from the Alexandria database"}, "ground_state": {"method": "r²SCAN+U", "program": "dft", "energy_above_hull_meV_per_atom": 34, "magnetic_order": "ferromagnetic"}, "notes_on_the_results": {"notes": ["HSE06 leaves no gap, so the real crystal may be a semimetal without these band edges.", "The remaining notes are on the crystal's structure and ground state.", "The crystal lies 34 meV per atom above another structure of this formula, one from the Materials Project in space group Cmmm."]}, "run_times": {"this_property": ["r²SCAN+U single point with band energies, 6 runs (12 atoms, 336 k-points, spin-polarised): from 11 s (bands at 1 k-point) to 25 s (bands at 320 k-points) on 16 vCPUs (AMD EPYC), summing to 1.9 min.", "BoltzTraP2, band interpolation and Boltzmann transport (12 atoms, 5 bands, 660 irreducible k-points): 9 s on 4 vCPUs (Intel Xeon).", "Together these used 30 vCPU-minutes."]}}